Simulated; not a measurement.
{"formula": "Y2AuSn", "space_group": "P2_1/m", "property": "orbital make-up of the electronic states", "method": {"name": "r²SCAN, with Löwdin's projections of the states", "program": "our DFT code", "known_error": "In our tests on 61 crystals, our DFT code and VASP agreed within 0.05 eV on a centre and 1 point on a share nine times in ten, but another choice of orbitals often changes a share by 10 to 60% of itself, and typically moves a centre by 0.1 eV, or by 0.3 for an early metal's d and 0.7 for a metal's p."}, "notes": ["Our DFT code projects the states on free atoms' orbitals, made orthogonal by Löwdin's method, and our own script averages over energy, so counts and shares are approximate.", "A shell's centre is the mean energy of the middle 80% of its filled states, over all its element's atoms, and its marks are the means around their 10% and 90% points. Its count includes its share of the bonds, so a formally empty shell has one too.", "Energies are from the Fermi level, and states are counted down to −12 eV, or −17 for Y 4d, Sn 5s and Sn 5p. A shell may have gaps between its marks, so its centre is a mean and needn't be a level. Weight in a distant band can pull a mark far out, and the centre too.", "Densities of states are of both spins, and are converged to about 5%, except beside narrow peaks and in dips. Those at the Fermi level are averaged over about 0.1 eV, so beside a steep edge they take in its tail.", "The rest of the states lies in shells that aren't named, such as most elements' outer s, or in no orbital, as between the atoms. Most metals' empty p shells aren't projected on, so their neighbours' counts and shares take in part of that weight.", "The d shell of Y is wide enough to take in part of the neighbours' states, so its weight in the filled states and at the Fermi level can be too high.", "These states are calculated without spin–orbit coupling, which would split Au 5d and Sn 5p."], "caution": "The crystal's structure or ground state is in some doubt; see the notes after the results.", "values": {"filled_shells": {"Y 4d": {"electrons_per_atom": 2.0, "centre_eV": -2.26, "lower_mark_eV": -6.0, "upper_mark_eV": -0.2}, "Au 5d": {"electrons_per_atom": 9.5, "centre_eV": -5.18, "lower_mark_eV": -5.5, "upper_mark_eV": -4.6}, "Sn 5s": {"electrons_per_atom": 1.4, "centre_eV": -7.63, "lower_mark_eV": -8.7, "upper_mark_eV": -4.1}, "Sn 5p": {"electrons_per_atom": 3.4, "centre_eV": -2.22, "lower_mark_eV": -5.2, "upper_mark_eV": -0.9}}, "states_at_the_fermi_level_per_eV_per_atom": 0.77, "mean_states_per_eV_per_atom_in_ranges_from_the_fermi_level": {"−1.5 to 0 eV": 0.59, "−0.3 to 0 eV": 0.65, "0 to 0.3 eV": 0.91, "0 to 1.5 eV": 0.74}, "shares_at_the_fermi_level_percent": {"Y 4d": 75, "Sn 5p": 5, "Au 5d": 2, "Sn 5s": 1, "the rest": 17}, "states_at_the_fermi_level_per_eV_per_atom_of_its_element": {"Y 4d": 1.16, "Au 5d": 0.075, "Sn 5s": 0.018, "Sn 5p": 0.17}}, "structure": {"cell": {"a": 6.063, "b": 4.421, "c": 8.305, "beta": 110.71}, "sites": [["Y", "2e", 0.2108, 0.25, 0.4384], ["Y", "2e", 0.224, 0.25, 0.9185], ["Au", "2e", 0.677, 0.25, 0.2964], ["Sn", "2e", 0.6694, 0.25, 0.7911]], "relaxed_in": "r²SCAN", "starting_structure": "a calculated one from the Alexandria database"}, "ground_state": {"method": "r²SCAN", "program": "our DFT code", "energy_above_hull_meV_per_atom": 25, "magnetic_order": "none"}, "notes_on_the_results": {"notes": ["Within 1.5 eV of the Fermi level the density of states, per eV and atom and averaged over about 0.1 eV, is highest (1.04) at −1.40 eV. It stays above half of that from −2.23 to −0.88 eV, which reaches beyond those 1.5 eV. Within 1.5 eV of the Fermi level it is lowest (0.17) at −0.60 eV.", "The remaining notes are on the crystal's structure and ground state.", "Another structure of this formula, one from OQMD in space group Amm2, lies 8 meV per atom below the crystal."]}, "run_times": {"this_property": ["Our DFT code, r²SCAN single point with density of states (8 atoms, 240 k-points, 1,620-point k-mesh for the density of states): 30 s on 16 vCPUs (AMD EPYC)."]}}